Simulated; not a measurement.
{"formula": "Ag2Mo3Te3O16", "space_group": "C2", "property": "infrared spectrum", "method": {"name": "r²SCAN, from the harmonic vibrations at Γ and the Born charges", "program": "dft", "known_error": "In our tests of r²SCAN on 200 measured infrared and Raman lines of 41 crystals, half of the frequencies were within 1.6% and nine in ten within 7%, soft ones worst, but no intensity was compared with a measurement."}, "notes": ["By symmetry, the optical modes are 33A + 36B, seen in both Raman and infrared spectra.", "Only a few kinds of bond are examined in naming a mode's motion, so it may also stretch others.", "The lines are at their harmonic, transverse frequencies, and a negative one is imaginary. Stability away from Γ wasn't calculated. Intensities are areas, averaged over directions and for a mole of the formula as it's written. A relative one has the largest as 100. Brackets give the direction of the field that is absorbed. Only the main shares of the kinetic energy are given.", "The values leave out spin–orbit coupling.", "The remaining notes are on the crystal's structure and ground state.", "r²SCAN puts Cu's and Ag's filled d levels too high, so such a compound's gap is typically 0.8 to 1.5 eV too narrow, and can close."], "caution": "Some of these results are doubtful; see the notes after them.", "values": {"infrared_active_lines": 69, "strongest_line_cm-1": null, "as_calculated_for_the_unstable_structure": {"strongest_line_cm-1": 702, "its_intensity_km_per_mol": 2852, "total_intensity_km_per_mol": 21988, "highest_polar_longitudinal_frequency_cm-1": 950, "lines": [{"frequency_cm-1": -28, "symmetry": "B (⊥ b)", "relative_intensity": 1, "raman_active": true, "kinetic_energy": "Ag 76%"}, {"frequency_cm-1": 48, "symmetry": "B (⊥ b)", "relative_intensity": 0, "raman_active": true, "kinetic_energy": "Ag 46%, O 27%, Te 21%"}, {"frequency_cm-1": 51, "symmetry": "A (∥ b)", "relative_intensity": 0, "raman_active": true, "kinetic_energy": "Ag 79%"}, {"frequency_cm-1": 60, "symmetry": "B (⊥ b)", "relative_intensity": 0, "raman_active": true, "kinetic_energy": "O 41%, Ag 24%, Mo 24%"}, {"frequency_cm-1": 61, "symmetry": "A (∥ b)", "relative_intensity": 0, "raman_active": true, "kinetic_energy": "Ag 52%, O 19%, Te 16%"}, {"frequency_cm-1": 64, "symmetry": "B (⊥ b)", "relative_intensity": 1, "raman_active": true, "kinetic_energy": "Ag 69%, O 15%"}, {"frequency_cm-1": 85, "symmetry": "B (⊥ b)", "relative_intensity": 1, "raman_active": true, "kinetic_energy": "Te 39%, Mo 34%, O 20%"}, {"frequency_cm-1": 93, "symmetry": "A (∥ b)", "relative_intensity": 0, "raman_active": true, "kinetic_energy": "O 49%, Ag 28%, Mo 16%"}, {"frequency_cm-1": 94, "symmetry": "B (⊥ b)", "relative_intensity": 2, "raman_active": true, "kinetic_energy": "Te 36%, O 31%, Ag 28%"}, {"frequency_cm-1": 108, "symmetry": "A (∥ b)", "relative_intensity": 1, "raman_active": true, "kinetic_energy": "Te 67%, O 20%"}, {"frequency_cm-1": 110, "symmetry": "B (⊥ b)", "relative_intensity": 2, "raman_active": true, "kinetic_energy": "Te 37%, Ag 27%, Mo 19%"}, {"frequency_cm-1": 113, "symmetry": "B (⊥ b)", "relative_intensity": 0, "raman_active": true, "kinetic_energy": "Ag 48%, O 28%, Mo 18%"}, {"frequency_cm-1": 118, "symmetry": "A (∥ b)", "relative_intensity": 1, "raman_active": true, "kinetic_energy": "Mo 43%, O 36%, Te 20%"}, {"frequency_cm-1": 124, "symmetry": "B (⊥ b)", "relative_intensity": 0, "raman_active": true, "kinetic_energy": "O 51%, Te 25%, Mo 23%"}, {"frequency_cm-1": 136, "symmetry": "A (∥ b)", "relative_intensity": 0, "raman_active": true, "kinetic_energy": "O 46%, Mo 28%, Te 22%"}, {"frequency_cm-1": 140, "symmetry": "A (∥ b)", "relative_intensity": 0, "raman_active": true, "kinetic_energy": "Te 50%, O 25%, Mo 23%"}, {"frequency_cm-1": 152, "symmetry": "B (⊥ b)", "relative_intensity": 3, "raman_active": true, "kinetic_energy": "O 64%, Mo 19%"}, {"frequency_cm-1": 155, "symmetry": "B (⊥ b)", "relative_intensity": 0, "raman_active": true, "kinetic_energy": "O 75%"}, {"frequency_cm-1": 156, "symmetry": "A (∥ b)", "relative_intensity": 0, "raman_active": true, "kinetic_energy": "Te 44%, O 33%, Mo 19%"}, {"frequency_cm-1": 175, "symmetry": "B (⊥ b)", "relative_intensity": 0, "raman_active": true, "kinetic_energy": "Mo 36%, Te 32%, O 30%"}, {"frequency_cm-1": 180, "symmetry": "B (⊥ b)", "relative_intensity": 2, "raman_active": true, "kinetic_energy": "Te 41%, O 37%"}, {"frequency_cm-1": 188, "symmetry": "A (∥ b)", "relative_intensity": 0, "raman_active": true, "kinetic_energy": "O 73%"}, {"frequency_cm-1": 203, "symmetry": "A (∥ b)", "relative_intensity": 2, "raman_active": true, "kinetic_energy": "O 73%, Mo 18%"}, {"frequency_cm-1": 207, "symmetry": "B (⊥ b)", "relative_intensity": 3, "raman_active": true, "kinetic_energy": "O 54%, Te 26%, Mo 19%"}, {"frequency_cm-1": 217, "symmetry": "A (∥ b)", "relative_intensity": 1, "raman_active": true, "kinetic_energy": "O 62%, Te 24%"}, {"frequency_cm-1": 219, "symmetry": "A (∥ b)", "relative_intensity": 12, "raman_active": true, "kinetic_energy": "O 72%"}, {"frequency_cm-1": 222, "symmetry": "B (⊥ b)", "relative_intensity": 8, "raman_active": true, "kinetic_energy": "O 66%, Mo 18%"}, {"frequency_cm-1": 231, "symmetry": "A (∥ b)", "relative_intensity": 2, "raman_active": true, "kinetic_energy": "O 82%"}, {"frequency_cm-1": 235, "symmetry": "B (⊥ b)", "relative_intensity": 1, "raman_active": true, "kinetic_energy": "O 85%"}, {"frequency_cm-1": 248, "symmetry": "A (∥ b)", "relative_intensity": 4, "raman_active": true, "kinetic_energy": "O 72%, Mo 20%"}, {"frequency_cm-1": 254, "symmetry": "B (⊥ b)", "relative_intensity": 10, "raman_active": true, "kinetic_energy": "O 76%"}, {"frequency_cm-1": 267, "symmetry": "B (⊥ b)", "relative_intensity": 12, "raman_active": true, "kinetic_energy": "O 56%, Mo 37%"}, {"frequency_cm-1": 278, "symmetry": "B (⊥ b)", "relative_intensity": 19, "raman_active": true, "kinetic_energy": "O 84%"}, {"frequency_cm-1": 284, "symmetry": "B (⊥ b)", "relative_intensity": 20, "raman_active": true, "kinetic_energy": "O 77%"}, {"frequency_cm-1": 290, "symmetry": "A (∥ b)", "relative_intensity": 1, "raman_active": true, "kinetic_energy": "O 87%"}, {"frequency_cm-1": 298, "symmetry": "B (⊥ b)", "relative_intensity": 7, "raman_active": true, "kinetic_energy": "O 82%"}, {"frequency_cm-1": 300, "symmetry": "A (∥ b)", "relative_intensity": 0, "raman_active": true, "kinetic_energy": "O 84%"}, {"frequency_cm-1": 321, "symmetry": "B (⊥ b)", "relative_intensity": 34, "raman_active": true, "kinetic_energy": "O 88%"}, {"frequency_cm-1": 322, "symmetry": "A (∥ b)", "relative_intensity": 0, "raman_active": true, "kinetic_energy": "O 92%"}, {"frequency_cm-1": 346, "symmetry": "A (∥ b)", "relative_intensity": 0, "raman_active": true, "kinetic_energy": "O 92%"}, {"frequency_cm-1": 356, "symmetry": "B (⊥ b)", "relative_intensity": 6, "raman_active": true, "kinetic_energy": "O 85%"}, {"frequency_cm-1": 357, "symmetry": "A (∥ b)", "relative_intensity": 11, "raman_active": true, "kinetic_energy": "O 74%, Mo 17%"}, {"frequency_cm-1": 362, "symmetry": "A (∥ b)", "relative_intensity": 9, "raman_active": true, "kinetic_energy": "O 83%, Mo 16%"}, {"frequency_cm-1": 371, "symmetry": "B (⊥ b)", "relative_intensity": 10, "raman_active": true, "kinetic_energy": "O 86%"}, {"frequency_cm-1": 385, "symmetry": "A (∥ b)", "relative_intensity": 6, "raman_active": true, "kinetic_energy": "O 90%"}, {"frequency_cm-1": 385, "symmetry": "B (⊥ b)", "relative_intensity": 3, "raman_active": true, "kinetic_energy": "O 81%"}, {"frequency_cm-1": 408, "symmetry": "A (∥ b)", "relative_intensity": 7, "raman_active": true, "kinetic_energy": "O 88%"}, {"frequency_cm-1": 441, "symmetry": "B (⊥ b)", "relative_intensity": 4, "raman_active": true, "kinetic_energy": "O 97%"}, {"frequency_cm-1": 450, "symmetry": "A (∥ b)", "relative_intensity": 0, "raman_active": true, "kinetic_energy": "O 98%"}, {"frequency_cm-1": 480, "symmetry": "A (∥ b)", "relative_intensity": 31, "raman_active": true, "kinetic_energy": "O 91%"}, {"frequency_cm-1": 491, "symmetry": "B (⊥ b)", "relative_intensity": 29, "raman_active": true, "kinetic_energy": "O 93%"}, {"frequency_cm-1": 496, "symmetry": "A (∥ b)", "relative_intensity": 9, "raman_active": true, "kinetic_energy": "O 94%"}, {"frequency_cm-1": 501, "symmetry": "B (⊥ b)", "relative_intensity": 22, "raman_active": true, "kinetic_energy": "O 78%, Mo 19%"}, {"frequency_cm-1": 562, "symmetry": "B (⊥ b)", "relative_intensity": 8, "raman_active": true, "kinetic_energy": "O 94%", "motion": "stretches Mo–O"}, {"frequency_cm-1": 581, "symmetry": "B (⊥ b)", "relative_intensity": 86, "raman_active": true, "kinetic_energy": "O 89%"}, {"frequency_cm-1": 630, "symmetry": "A (∥ b)", "relative_intensity": 0, "raman_active": true, "kinetic_energy": "O 95%"}, {"frequency_cm-1": 656, "symmetry": "A (∥ b)", "relative_intensity": 23, "raman_active": true, "kinetic_energy": "O 93%"}, {"frequency_cm-1": 659, "symmetry": "B (⊥ b)", "relative_intensity": 20, "raman_active": true, "kinetic_energy": "O 94%"}, {"frequency_cm-1": 679, "symmetry": "A (∥ b)", "relative_intensity": 24, "raman_active": true, "kinetic_energy": "O 91%", "motion": "stretches Mo–O"}, {"frequency_cm-1": 702, "symmetry": "B (⊥ b)", "relative_intensity": 100, "raman_active": true, "kinetic_energy": "O 92%", "motion": "stretches Mo–O"}, {"frequency_cm-1": 737, "symmetry": "B (⊥ b)", "relative_intensity": 43, "raman_active": true, "kinetic_energy": "O 91%"}, {"frequency_cm-1": 749, "symmetry": "A (∥ b)", "relative_intensity": 0, "raman_active": true, "kinetic_energy": "O 93%"}, {"frequency_cm-1": 775, "symmetry": "A (∥ b)", "relative_intensity": 43, "raman_active": true, "kinetic_energy": "O 94%", "motion": "stretches Mo–O"}, {"frequency_cm-1": 830, "symmetry": "B (⊥ b)", "relative_intensity": 21, "raman_active": true, "kinetic_energy": "O 82%, Mo 17%", "motion": "stretches Mo–O"}, {"frequency_cm-1": 863, "symmetry": "B (⊥ b)", "relative_intensity": 48, "raman_active": true, "kinetic_energy": "O 84%, Mo 15%", "motion": "stretches Mo–O"}, {"frequency_cm-1": 870, "symmetry": "A (∥ b)", "relative_intensity": 26, "raman_active": true, "kinetic_energy": "O 85%, Mo 15%", "motion": "stretches Mo–O"}, {"frequency_cm-1": 884, "symmetry": "A (∥ b)", "relative_intensity": 3, "raman_active": true, "kinetic_energy": "O 92%", "motion": "stretches Mo–O"}, {"frequency_cm-1": 933, "symmetry": "B (⊥ b)", "relative_intensity": 18, "raman_active": true, "kinetic_energy": "O 91%", "motion": "stretches Mo–O"}, {"frequency_cm-1": 935, "symmetry": "A (∥ b)", "relative_intensity": 0, "raman_active": true, "kinetic_energy": "O 91%", "motion": "stretches Mo–O"}]}}, "structure": {"cell": {"a": 10.342, "b": 11.291, "c": 7.426, "beta": 127.8}, "sites": [["Ag", "2a", 0, 0, 0], ["Ag", "2b", 0, 0.4382, 0.5], ["Mo", "2a", 0, 0.5311, 0], ["Mo", "4c", 0.2258, 0.6935, 0.4706], ["Te", "2b", 0, 0.942, 0.5], ["Te", "4c", 0.2256, 0.7764, 1.0007], ["O", "4c", 0.0297, 0.6843, 0.8385], ["O", "4c", 0.0547, 0.4366, 0.8721], ["O", "4c", 0.0649, 0.2036, 0.3521], ["O", "4c", 0.1077, 0.9186, 0.8387], ["O", "4c", 0.161, 0.8304, 0.5577], ["O", "4c", 0.1973, 0.5911, 0.6166], ["O", "4c", 0.2141, 0.5794, 0.2598], ["O", "4c", 0.2323, 0.8232, 0.246]], "relaxed_in": "r²SCAN", "starting_structure": "a measured one from the Crystallography Open Database"}, "ground_state": {"method": "r²SCAN", "program": "dft", "energy_above_hull_meV_per_atom": 8, "magnetic_order": "none"}, "notes_on_the_results": {"notes": ["The second strongest line, at 581 cm⁻¹, is 86% as strong as the strongest, so a small error could make them change places. No line or strength counts as a value, since the structure is unstable.", "The Born charges, as means over directions and each element's atoms, are 1.35 for Ag, 5.61 for Mo, 4.34 for Te and −2.04 for O. A line's dipole needn't follow from the mean Born charges, since their principal values run from 2.47 to 6.20 for Te and from −4.82 to −0.63 for O.", "An imaginary frequency means that in r²SCAN the crystal would distort along that vibration. Moving the atoms along the vibration at 28i cm⁻¹ would lower the space group to P1."]}, "run_times": {"this_property": ["r²SCAN DFPT Γ-point phonons, permittivity and Born charges with their ground state (24 atoms, 48 k-points, further k-points of its own for the field's response): 2.0 min on 16 vCPUs (AMD EPYC).", "r²SCAN DFPT Γ-point phonons with their ground state (24 atoms, 168 k-points): 5.2 min on 16 vCPUs (AMD EPYC).", "Together these used 1.9 vCPU-hours."]}}